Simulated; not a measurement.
{"formula": "TlInGeSe3", "space_group": "P2_1/m", "property": "orbital make-up of the electronic states", "method": {"name": "r²SCAN+rVV10, with Löwdin's projections of the states", "program": "our DFT code", "known_error": "In our tests on 61 crystals, our DFT code and VASP agreed within 0.05 eV on a centre and 1 point on a share nine times in ten, but another choice of orbitals often changes a share by 10 to 60% of itself, and typically moves a centre by 0.1 eV, or by 0.3 for an early metal's d and 0.7 for a metal's p."}, "notes": ["Our DFT code projects the states on free atoms' orbitals, made orthogonal by Löwdin's method, and our own script averages over energy, so counts and shares are approximate.", "A shell's centre is the mean energy of the middle 80% of its filled states, over all its element's atoms, and its marks are the means around their 10% and 90% points. Its count includes its share of the bonds, so a formally empty shell has one too.", "Energies are from the valence-band top, and states are counted down to −17 eV. A shell may have gaps between its marks, so its centre is a mean and needn't be a level. Weight in a distant band can pull a mark far out, and the centre too.", "The shares of the highest filled and the lowest empty state are means over any states that are degenerate with them. Those within 0.3 eV can differ, since a flatter band nearby can outweigh that state.", "The rest of the states lies in shells that aren't named, such as most elements' outer s, or in no orbital, as between the atoms.", "These states are calculated without spin–orbit coupling, which would split In 5p, Se 4p and Tl 6p.", "The remaining notes are on the crystal's structure and ground state.", "Without spin–orbit coupling, a narrow gap in r²SCAN+rVV10 of a compound of Sb, Te, Hg or Tl can be too wide as well as too narrow."], "values": {"filled_shells": {"Tl 6s": {"electrons_per_atom": 1.9, "centre_eV": -5.13, "lower_mark_eV": -6.8, "upper_mark_eV": -1.7}, "Tl 6p": {"electrons_per_atom": 1.0, "centre_eV": null, "lower_mark_eV": null, "upper_mark_eV": -1.6}, "In 5s": {"electrons_per_atom": 1.0, "centre_eV": -6.34, "lower_mark_eV": -12.3, "upper_mark_eV": -4.2}, "In 5p": {"electrons_per_atom": 1.6, "centre_eV": null, "lower_mark_eV": null, "upper_mark_eV": -2.2}, "Ge 4s": {"electrons_per_atom": 1.6, "centre_eV": -7.67, "lower_mark_eV": -12.2, "upper_mark_eV": -1.4}, "Ge 4p": {"electrons_per_atom": 2.2, "centre_eV": null, "lower_mark_eV": null, "upper_mark_eV": -1.5}, "Se 4p": {"electrons_per_atom": 4.5, "centre_eV": -2.85, "lower_mark_eV": -6.1, "upper_mark_eV": -1.2}}, "shares_within_0.3_eV_of_the_valence_band_top_percent": {"Se 4p": 58, "Ge 4s": 22, "Ge 4p": 9, "Tl 6s": 4, "Tl 6p": 3, "In 5p": 1, "the rest": 4}, "shares_within_0.3_eV_of_the_conduction_band_bottom_percent": {"In 5s": 27, "Se 4p": 25, "Tl 6p": 23, "Ge 4p": 11, "Ge 4s": 5, "In 5p": 1, "the rest": 7}, "shares_of_the_highest_filled_state_percent": {"Se 4p": 61, "Ge 4s": 22, "Ge 4p": 7, "Tl 6s": 5, "Tl 6p": 1, "the rest": 3}, "shares_of_the_lowest_empty_state_percent": {"Ge 4p": 26, "In 5s": 20, "Se 4p": 17, "Tl 6p": 15, "Ge 4s": 11, "the rest": 10}}, "structure": {"cell": {"a": 8.227, "b": 3.884, "c": 10.759, "beta": 108.28}, "sites": [["Tl", "2e", 0.2343, 0.25, 0.2809], ["In", "2e", 0.6298, 0.25, 0.1535], ["Ge", "2e", 0.1307, 0.25, 0.5521], ["Se", "2e", 0.1184, 0.25, 0.7789], ["Se", "2e", 0.6172, 0.25, 0.8977], ["Se", "2e", 0.6522, 0.25, 0.4207]], "relaxed_in": "r²SCAN+rVV10", "starting_structure": "a calculated one from the Open Quantum Materials Database"}, "ground_state": {"method": "r²SCAN+rVV10", "program": "our DFT code", "energy_above_hull_meV_per_atom": 30, "magnetic_order": "none"}, "notes_on_the_results": {"notes": ["Part of Tl 6p lies far down, among the s bands, which pull its lower mark down to −13.4 eV, and can pull its centre too, which comes out at −4.78 eV, so neither is given as a value.", "Part of In 5p lies far down, among the s bands, which pull its lower mark down to −13.7 eV, and can pull its centre too, which comes out at −6.33 eV, so neither is given as a value.", "Part of Ge 4p lies far down, among the s bands, which pull its lower mark down to −12.1 eV, and can pull its centre too, which comes out at −4.41 eV, so neither is given as a value."]}, "run_times": {"this_property": ["Our DFT code, r²SCAN+rVV10 single point with density of states (12 atoms, 96 k-points, 588-point k-mesh for the density of states): 57 s on 16 vCPUs (Intel Xeon)."]}}